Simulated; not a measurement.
{"fragment": "HiPr-amd", "formula": "C8H18N2", "abbreviations": {"HiPr-amd": "N,N'-diisopropylacetamidine, C8H18N2"}, "face": "CoSi₂(111)", "about": "Part of a network of reactions for the thermal atomic layer deposition of CoSi2 on itself. The slab was cut from the crystal at rev-vdW-DF2's lattice (a = 5.349 Å), and is 10.7 Å thick, with its lowest 50% of atoms held and Si outermost. In rev-vdW-DF2 it had the lowest surface energy of 18 endings of 9 low-index faces that aren't polar, each in its smallest cell, at chemical potentials midway between those of the film's equilibria with its two neighbouring solids. In rev-vdW-DF2's tests of this slab with Cl, CO and an adatom, a finer k-mesh than the energies' moved an energy of adsorption by up to 0.02 eV (1.6%), a wider cell (where the site was the same) by 0.01 eV (1.2%), and more held layers by 0.09 eV (7.5%), where the percentages are of those energies' mean size.", "method": "Plane-wave PAW DFT. rev-vdW-DF2 made the structures and vibrations, from starts that learned potentials proposed, and r²SCAN+rVV10, optB88-vdW and RPBE are single points on those structures. optB88-vdW is close kin to rev-vdW-DF2, so their agreement shows little, and RPBE has no dispersion, so it binds large fragments too weakly. A star marks what is adsorbed. Each fragment is alone in its cell on a clean face, where a film that grows is crowded and rough. Energies are electronic, with no zero-point energy unless they say so. The slab is Co48Si96, with its lowest 72 atoms held, in a cell of 1.49 nm² by 30 Å, with a dipole correction. Its k-mesh is 2×2 shifted for structures and 3×3 shifted for energies, which are extrapolated from a Gaussian smearing of 0.2 eV. Each energy had a search for lower electronic states. rev-vdW-DF2's also tested for a magnet, and the other methods have spin only where it found one. Free molecules and solids were relaxed in rev-vdW-DF2 too, in cells and meshes of their own, and each method has one cutoff for them and the slab. Atoms count as bonded within 1.22 times the sum of their covalent radii plus 0.1 Å, and hollows of different stacking aren't told apart. Wavenumbers are with the slab held still, so by the reduced mass the stretch of a bond to one of its atoms is too low, by up to about half where that atom is much the lighter.", "search": "The learned potential PET-MAD relaxed 112 starts, which were made by docking it at random sites. It then tried 96 changes to the lowest. Another learned potential relaxed 144 more starts. DFT relaxed 4 of the proposed structures.", "known_errors": ["Against 9 binding energies of H, O and small molecules on Ru, Rh and Ir, derived from measurements, the mean absolute error was 0.33 eV (29% of the mean size) in rev-vdW-DF2, 0.49 (43%) in r²SCAN+rVV10, 0.33 (29%) in optB88-vdW and 0.29 (25%) in RPBE. In rev-vdW-DF2, all of them were too strong. RPBE's error is mostly that of NH₃ and two alkanes, which it binds too weakly or not at all. In rev-vdW-DF2, 7 differences between them of over 0.2 eV (0.61 on average) were 25% off, and 100% had the right sign. So rev-vdW-DF2 missed our pass mark (0.2 eV and 25%, with differences under 50% off and 85% right in sign). Trends between faces are barely tested. No measured case had a halogen, a precursor or a large ligand, or was on Mo or a compound.", "A random 75 early fragments were searched again, about three times as hard and from another seed. In rev-vdW-DF2 that found a state over 0.1 eV lower (3% of a mean formation energy) in 6 of them, by at most 0.8 eV. The larger ones among them had had about 50 to 65 starts on PET-MAD, where later ones have 112."], "first_starts_that_became_something_else_on_PET-MAD": {"CH3CH(CH3)NCCH3* + CH3CH(CH3)NH*": 2, "CH3CH(CH3)NHC(CH3)NC(CH3)CH3* + H*": 1}, "adsorption_energy_eV": {"reaction": "HiPr-amd(g) → HiPr-amd*", "rev-vdW-DF2": -1.57, "r²SCAN+rVV10": -1.76, "optB88-vdW": -1.67, "RPBE": -0.07, "range": "1.69 eV, 133% of their mean size (0.19 eV without RPBE)", "signs": "agree"}, "formation_energy_eV": {"reaction": "8 CH4(g) + 2 NH3(g) → HiPr-amd* + 10 H2(g)", "rev-vdW-DF2": 5.13, "r²SCAN+rVV10": 5.84, "optB88-vdW": 4.96, "RPBE": 8.18, "range": "3.22 eV, 53% of their mean size (0.88 eV without RPBE)", "signs": "agree"}, "desorption": {"about": "Whole, by detailed balance with an ideal gas, assuming that every collision sticks with no barrier, on 15 sites a nm². It may react sooner. The adsorbate's atoms vibrate harmonically on a rigid slab, with imaginary modes and those under 50 cm⁻¹ raised to that, which understates the entropy of what is loosely bound.", "°C": [200, 300, 400], "rev-vdW-DF2_zero_point_change_on_adsorbing_eV": 0.07, "free_energy_of_adsorption_at_10_Pa_eV": {"rev-vdW-DF2": [-0.04, 0.27, 0.57], "r²SCAN+rVV10": [-0.23, 0.07, 0.37], "optB88-vdW": [-0.14, 0.17, 0.47]}, "log10_rate_constant_per_s": {"rev-vdW-DF2": [3.4, 6.1, 8.0], "r²SCAN+rVV10": [1.4, 4.4, 6.6], "optB88-vdW": [2.4, 5.3, 7.3], "range": [2.0, 1.7, 1.4]}, "unbound_at_this_structure_or_too_weakly_bound_for_a_rate_in": ["RPBE"]}, "in_rev-vdW-DF2": {"bonded": "N to 1 Si", "bonds_to_the_slab_Å": {"N6–Si(s)": [1.92]}, "own_bonds_Å": {"C1–C5": 1.51, "C5–N6": 1.33, "N6–C7": 1.5, "C7–C9": 1.53, "C7–C13": 1.53, "C5–N17": 1.33, "N17–C19": 1.47, "C19–C21": 1.53, "C19–C25": 1.52}, "bader_charge_e": -0.12, "bader_charges_e": {"C1": 0.03, "C5": 1.06, "N6": -1.34, "C7": 0.31, "C9": 0.01, "C13": 0.01, "N17": -1.14, "C19": 0.37, "C21": 0.02, "C25": 0.02}, "work_function_eV": {"clean": 5.15, "with_it": 3.72}, "largest_move_of_a_slab_atom_Å": 0.25, "wavenumbers_cm-1": "31 40 53 68 82 94 108 132 153 157 167 198 207 223 240 269 310 328 373 401 422 443 467 499 561 671 688 779 818 864 901 902 910 928 931 993 1012 1022 1102 1111 1116 1146 1155 1169 1282 1297 1310 1336 1348 1351 1356 1370 1371 1411 1420 1423 1426 1428 1431 1440 1444 1447 1453 1456 1463 1571 2912 2935 2938 2939 2944 2961 2970 3002 3003 3005 3010 3014 3016 3017 3019 3022 3062 3165", "poses_and_their_eV_above_it_on_the_structures_mesh": [["N to 1 Si", 0.0], ["N to 1 Si", 0.06], ["C to 1 Co; N to 1 Si (×2)", 0.27]], "structure_Å": "C1 0.00 0.00 4.57; H2 -1.00 0.14 5.01; H3 0.46 -0.86 5.08; H4 0.60 0.88 4.79; C5 -0.11 -0.28 3.10; N6 0.45 0.48 2.16; C7 1.24 1.70 2.53; H8 1.52 2.11 1.54; C9 2.57 1.38 3.22; H10 3.09 0.58 2.67; H11 2.47 1.09 4.27; H12 3.21 2.28 3.18; C13 0.42 2.81 3.20; H14 -0.56 2.91 2.72; H15 0.27 2.68 4.28; H16 0.95 3.77 3.06; N17 -0.80 -1.38 2.77; H18 -0.88 -1.59 1.76; C19 -1.61 -2.20 3.68; H20 -1.14 -2.17 4.68; C21 -3.04 -1.65 3.79; H22 -3.55 -1.73 2.81; H23 -3.05 -0.59 4.09; H24 -3.62 -2.23 4.52; C25 -1.60 -3.65 3.20; H26 -0.58 -4.05 3.14; H27 -2.05 -3.73 2.20; H28 -2.19 -4.28 3.88; Si(s) 0.36 0.27 0.25"}, "run_times": ["a search for a fragment's poses with the learned potential PET-MAD (172 atoms): 1,537 s on 16 vCPUs (AMD EPYC).", "relaxations with a learned potential, and not DFT (172 atoms): 23 s on one shared H100.", "rev-vdW-DF2 relaxation of a slab, 5 runs (144 to 172 atoms): 66 to 823 s each on 16 vCPUs (AMD EPYC, Intel Xeon).", "rev-vdW-DF2 single point on a slab, with a search for lower electronic states, 3 runs (144 to 172 atoms): 41 to 1,448 s each on 16 vCPUs (AMD EPYC, Intel Xeon).", "r²SCAN+rVV10 single point on a slab, with a search for lower electronic states, 2 runs (144 to 172 atoms): 256 to 334 s each on 16 vCPUs (AMD EPYC).", "optB88-vdW single point on a slab, with a search for lower electronic states, 2 runs (144 to 172 atoms): 76 to 99 s each on 16 vCPUs (AMD EPYC).", "RPBE single point on a slab, with a search for lower electronic states, 2 runs (144 to 172 atoms): 65 to 77 s each on 16 vCPUs (AMD EPYC).", "rev-vdW-DF2 force constants of an adsorbate by finite differences in the DFT code, 5 runs (172 atoms): 804 to 1,752 s each on 16 vCPUs (AMD EPYC, Intel Xeon)."]}